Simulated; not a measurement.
{"formula": "MnCoGe4", "space_group": "I4/m", "property": "magnetic moments under pressure", "method": {"name": "r²SCAN, from cells of slightly less and more volume with the shape and atoms relaxed, at 0 K", "program": "dft", "known_error": "In our tests of r²SCAN on three strongly magnetic metals, the net moment's fall with pressure was within 12% of the measured one in two of them, but three times too small in YFe₂, and in 29 crystals whose d ln m/d ln V was 1 or more, another meta-GGA found no magnetic order in half, and typically differed by a factor of two in the rest."}, "notes": ["The remaining notes are on the crystal's structure and ground state.", "r²SCAN puts the magnetic metals Cr, Fe and Co too low in energy beside many of their compounds, so one that has been made can seem unstable, most of all where that element is among its competing phases.", "r²SCAN can give a metal moments that are too large, or that the real one lacks, and can choose the wrong order."], "caution": "The crystal's structure or ground state is in some doubt; see the notes after the results.", "values": {"log_moment_slope_with_log_volume": 1.22, "hydrostatic_bulk_modulus_GPa": 98.9}, "structure": {"cell": {"a": 5.869, "c": 10.531}, "sites": [["Mn", "2a", 0, 0, 0], ["Mn", "2b", 0, 0, 0.5], ["Co", "4e", 0, 0, 0.2389], ["Ge", "16i", 0.1496, 0.3409, 0.3634]], "relaxed_in": "r²SCAN", "starting_structure": "a calculated one from the Alexandria database"}, "ground_state": {"method": "r²SCAN", "program": "dft", "energy_above_hull_meV_per_atom": 163, "magnetic_order": "ferrimagnetic"}, "notes_on_the_results": {"notes": ["With 2% less and more volume (steps of 0.02 in ln V), and the shape and atoms relaxed, in the same magnetic order, the pressure changes by +2.09 and −1.87 GPa, which is a bulk modulus of 98.9 GPa. Each 1% of volume changes a by 0.33% and c by 0.35%.", "The integral of the spin density's size, which is 0.83 μB per atom, changes by −2.48% when squeezed and by +2.40% when stretched, so d ln m/d ln V is 1.22. The net moment changes by −0.005 and +0.003 μB per formula unit.", "The remaining notes are on the crystal's structure and ground state.", "The crystal's relaxation began in space group I4/mcm with 12 atoms in the primitive cell, and didn't keep that symmetry.", "Against the structure on which the magnetic orders were first compared, the lowest one's relaxation strains the crystal by up to 2.2% and shifts atoms by up to 0.11 Å."]}, "run_times": {"this_property": ["r²SCAN relaxation in a fixed cell, 5 runs (12 atoms, 576 k-points, spin-polarised): from 23 s (1 step) to 50 s (5 steps) on 16 vCPUs (AMD EPYC), summing to 3.1 min."]}}